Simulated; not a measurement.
{"formula": "Rb2SrNpS4", "space_group": "P2/m", "property": "band gap", "method": {"name": "HSE06, without phonons or spin–orbit coupling", "program": "dft", "known_error": "We have no test on such magnets, and in our tests on four magnetic dioxides of actinides HSE06 missed the measured gap by 0.3 eV on average."}, "notes": ["The least direct gap is taken within one spin.", "Spin–orbit coupling, which is left out, splits a partly filled f shell, and may change this gap markedly.", "Coordinates of k are in the reciprocal axes of the conventional cell.", "The remaining notes are on the crystal's structure and ground state.", "A partly filled 5f shell has several states in r²SCAN, and a calculation can end in one that is up to 0.1 eV per atom above the lowest, with another gap and another ranking of the magnetic orders.", "The ground state's moments on neptunium are the spins alone, without the orbital moments that spin–orbit coupling brings. The real moments on neptunium, and their order, may be quite different, or they may vanish.", "r²SCAN puts the filled 5f levels of neptunium too high and the empty ones too low, so the real gap may be much wider than r²SCAN's.", "r²SCAN+rVV10 can choose the wrong magnetic order, or give one to a crystal that really has none."], "caution": "Some of these results are doubtful; see the notes after them.", "structure": {"cell": {"a": 7.357, "b": 4.189, "c": 7.921, "beta": 107.44}, "sites": [["Rb", "1a", 0, 0, 0], ["Rb", "1e", 0.5, 0.5, 0], ["Sr", "1f", 0, 0.5, 0.5], ["Np", "1g", 0.5, 0, 0.5], ["S", "2m", 0.2615, 0, 0.6975], ["S", "2n", 0.2877, 0.5, 0.3062]], "relaxed_in": "r²SCAN+rVV10", "starting_structure": "a calculated one from the Alexandria database"}, "values": {"band_gap_eV": 2.3, "gap_type": "indirect", "valence_top_at": "Γ", "conduction_bottom_at": "zone-boundary point k = (0, 0.5, 0.5)", "least_direct_gap_eV": 2.65, "least_direct_gap_at": "zone-boundary point k = (0.5, 0, −0.5)", "band_gap_with_spin_orbit_eV": null}, "ground_state": {"method": "r²SCAN+rVV10", "program": "dft", "energy_above_hull_meV_per_atom": 14, "band_gap_eV": 0.94, "band_gap_with_spin_orbit_eV": 0.99, "magnetic_order": "ferromagnetic", "kind_of_order_is_decided_in_this_method": false}, "notes_on_the_results": {"notes": ["Both edges belong to the majority spin.", "HSE06's state is the lower of two that were found with the d or f orbitals filled differently, by 15 meV per atom.", "HSE06 with spin–orbit coupling isn't set up here for magnets. The change that the coupling makes in r²SCAN+rVV10 would leave a gap of 2.35 eV, but what it does to this partly filled shell there needn't hold in HSE06.", "The remaining notes are on the crystal's structure and ground state.", "The magnetic order is undecided, since the lowest states are too close to rank with confidence."]}, "run_times": {"this_property": ["HSE06 single point with band energies, 2 runs (8 atoms, 45 k-points, bands at 8 k-points, spin-polarised): 2.0 to 4.6 min each on 16 vCPUs.", "PBEsol+U single point, 2 runs (8 atoms, 12 k-points, spin-polarised): 17 to 42 s each on 4 vCPUs (Intel Xeon).", "PBEsol+U search for the lowest filling of the orbitals (8 atoms, 12 k-points, spin-polarised, light settings): 2.5 min on 4 vCPUs (Intel Xeon).", "Together these used 2.0 vCPU-hours."]}}